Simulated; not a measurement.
{"formula": "Li2PuBr6", "space_group": "P-31c", "property": "magnetic ground state among collinear orders", "method": {"name": "r²SCAN+rVV10", "program": "dft", "known_error": "On compounds of Ce, Yb and the actinides in our tests, it told rightly whether a magnet has a net moment or is an antiferromagnet in 29 of 41, and gave moments to 30 of 43 that have no magnetic order."}, "notes": ["The moments are spins alone, and a site's is that within a sphere whose radius is about 0.4 of its atom's shortest bond.", "The values with spin–orbit coupling rest on a further run, with no atom moved and the spins started along c. All the others leave it out. A small change in an actinide's spin doesn't show that the coupling matters little.", "A partly filled 5f shell has several states in r²SCAN, and a calculation can end in one that is up to 0.1 eV per atom above the lowest, with another gap and another ranking of the magnetic orders.", "The moments on plutonium are the spins alone, without the orbital moment, which opposes the spin and is usually as large or larger. The real moments on plutonium, and their order, may be quite different, or they may vanish.", "r²SCAN puts the filled 5f levels of plutonium too high and the empty ones too low, so the real gap may be much wider than r²SCAN's, as it was by 1.5 to 2 eV in our tests of three dioxides.", "With spin–orbit coupling a gap in r²SCAN+rVV10 is usually too narrow, so it needn't be nearer the real one than the gap without."], "caution": "Some of these results are doubtful; see the notes after them.", "structure": {"cell": {"a": 6.823, "c": 12.508}, "sites": [["Li", "2a", 0, 0, 0.25], ["Li", "2c", "1/3", "2/3", 0.25], ["Pu", "2d", "2/3", "1/3", 0.25], ["Br", "12i", -0.0024, 0.3306, 0.6273]], "relaxed_in": "r²SCAN+rVV10", "starting_structure": "a guess, made by putting other elements into another crystal's structure, and relaxing or resizing it with learned potentials"}, "values": {"magnetic_order": "ferromagnetic", "kind_of_order_is_decided_in_this_method": false, "net_moment_μB_per_formula_unit": 4.0, "magnetisation_T": 0.18, "site_moments_μB": {"Pu": 4.02, "Br": -0.04}, "with_spin_orbit": {"sizes_of_spin_moments_μB": {"Pu": 3.82}, "net_spin_moment_μB_per_formula_unit": 3.88}, "without_it_on_the_same_k_points": {"sizes_of_spin_moments_μB": {"Pu": 4.02}, "net_spin_moment_μB_per_formula_unit": 4.0}, "list_of_orders_from_another_structure_or_filling": [{"order": "spins opposed in 2/3 of the Pu–Pu pairs at 6.83 Å and 2/3 at 7.38 Å", "energy_meV_per_magnetic_atom": -189}, {"order": "spins opposed in 2/3 of the Pu–Pu pairs at 6.83 Å and half at 7.38 Å", "energy_meV_per_magnetic_atom": -188}, {"order": "spins opposed in 2/3 of the Pu–Pu pairs at 6.83 Å and 1/3 at 7.38 Å", "energy_meV_per_magnetic_atom": -183}, {"order": "parallel spins", "energy_meV_per_magnetic_atom": 0}]}, "ground_state": {"method": "r²SCAN+rVV10", "program": "dft", "energy_above_hull_meV_per_atom": 0}, "notes_on_the_results": {"notes": ["By their coarse meshes of k-points, the list's energies can be several meV off.", "The magnetic order is undecided, since the lowest states are too close to rank with confidence. One of them has opposed spins and no net moment, and the values are for another.", "This is the lowest state found from 11 collinear starts. The list's distances and energies, per Pu, are from rougher runs with fewer k-points, on the structure to which parallel spins first relaxed. With the two compared states relaxed and with the full k-points, the best other state (spins opposed in none of the pairs at 6.83 Å and all at 7.38 Å) lies 0.3 meV per Pu higher. The gap depends on the order: in r²SCAN+rVV10 and on the same k-points, another state, with opposed spins and no net moment, has a gap that is 0.05 eV wider. The list leaves out further states, from +0.1 up.", "Parallel spins gain 200 meV per Pu by a distortion that changes the crystal's symmetry, to which an opposed order led, and the comparison allows for that. Much of that gain may come from another filling of the f orbitals, and not from the atoms' moves.", "A distortion to a lower symmetry strains the crystal by up to 1.2% and shifts atoms by up to 0.02 Å, which is averaged out in the structure that is given.", "The list is from before parallel spins gained 200 meV per Pu, so its differences hold much of that gain, and aren't couplings of the spins."]}}